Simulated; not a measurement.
{"formula": "Tl3MnCr3Se8", "space_group": "R-3m", "property": "band gap", "method": {"name": "HSE06, without phonons or spin–orbit coupling", "program": "dft", "known_error": "In our tests HSE06 left no gap in two magnets that are measured to have one of about 1 eV or more."}, "notes": ["The calculation keeps the crystal's symmetry, so it could miss a gap that needs orbitals or charges to order, or atoms to pair.", "The remaining notes are on the crystal's structure and ground state.", "Without a U, r²SCAN can turn an insulating sulfide or selenide with moments into a metal, as r²SCAN did GaV₄S₈ in our tests, though most such metals had no gap in HSE06 either.", "r²SCAN can give a metal moments that are too large, or that the real one lacks, and can choose the wrong order."], "values": {"band_gap_eV": 0.0}, "structure": {"cell": {"a": 7.481, "c": 22.79}, "sites": [["Tl", "9d", 0.5, 0, 0.5], ["Mn", "3a", 0, 0, 0], ["Cr", "9e", 0.5, 0, 0], ["Se", "6c", 0, 0, 0.2737], ["Se", "18h", 0.1668, 0.8332, 0.0595]], "relaxed_in": "r²SCAN", "starting_structure": "a calculated one from the Alexandria database"}, "ground_state": {"method": "r²SCAN", "program": "dft", "energy_above_hull_meV_per_atom": 4, "band_gap_eV": 0.0, "band_gap_with_spin_orbit_eV": 0.0, "magnetic_order": "ferromagnetic"}, "notes_on_the_results": {"notes": ["Neither spin has a gap at the Fermi level in HSE06."]}, "run_times": {"this_property": ["HSE06 single point with band energies (15 atoms, 50 k-points, bands at 4 k-points, spin-polarised): 2.4 min on 16 vCPUs (Intel Xeon).", "HSE06 single point with band energies (15 atoms, 50 k-points, bands at 4 k-points, spin-polarised): 1.8 min on 32 vCPUs (Intel Xeon).", "PBEsol+U single point, 6 runs (15 atoms, 2×2×2 k-mesh, spin-polarised): 11 to 17 s each on 4 vCPUs (Intel Xeon), summing to 89 s.", "PBEsol+U search for the lowest filling of the orbitals (15 atoms, 2×2×2 k-mesh, spin-polarised, light settings): 20 s on 4 vCPUs (Intel Xeon).", "Together these used 1.7 vCPU-hours."]}}